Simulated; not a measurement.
{"formula": "NaNbOCl4", "space_group": "C2", "property": "effective masses", "method": {"name": "r²SCAN+rVV10 without spin–orbit coupling or phonons, as the bare bands' conductivity masses, averaged over each edge's carriers at 300 K", "program": "The DFT code and BoltzTraP2 26.3.1", "known_error": "We have no test on bands as narrow as its holes', whose masses depend strongly on the functional, and whose real carriers often hop as small polarons, while in our tests the electrons' masses of 12 semiconductors were 8% off HSE06's."}, "notes": ["The layers lie in the bc plane.", "A carrier's mass is the harmonic mean over directions.", "The distance to the next band is the least at one k-point, among the states within 0.1 eV of the edge.", "Coordinates of k are in the reciprocal axes of the conventional cell.", "The remaining notes are on the crystal's structure and ground state.", "The gap of a halide in r²SCAN+rVV10 is typically 25 to 35% too narrow, by our tests."], "values": {"electron_mass_mₑ": 2.0, "electron_masses_by_direction_mₑ": {"at 3° from c": 0.72, "along b": 11, "at 3° from the normal to the bc plane": 26}, "electron_mass_within_layers_mₑ": 1.4, "electron_density_of_states_mass_mₑ": 4.2, "effective_density_of_conduction_states_at_300_K_per_cm3": 2.2e+20, "conduction_bottom_at": "zone-boundary point k = (1, 0, 0)", "distance_to_the_next_conduction_band_eV": 0.38, "hole_mass_mₑ": 3.2, "hole_masses_by_direction_mₑ": {"at 8° from c": 1.2, "at 8° from the normal to the bc plane": 12, "along b": 34}, "hole_mass_within_layers_mₑ": 2.4, "hole_density_of_states_mass_mₑ": 11, "effective_density_of_valence_states_at_300_K_per_cm3": 9.2e+20, "valence_top_at": "near k = (0, 0.33, 0)", "distance_to_the_next_valence_band_eV": 0.13}, "structure": {"cell": {"a": 12.46, "b": 3.919, "c": 6.828, "beta": 108.29}, "sites": [["Na", "2a", 0, 0, 0], ["Nb", "2b", 0, 0.547, 0.5], ["O", "2b", 0, 0.9985, 0.5], ["Cl", "4c", 0.1295, 0.4908, 0.3038], ["Cl", "4c", 0.1494, 0.4821, 0.815]], "relaxed_in": "r²SCAN+rVV10", "starting_structure": "a calculated one, made by putting other elements into a structure from the Materials Project or the Crystallography Open Database and relaxing it with the learned potential PET-OMat"}, "ground_state": {"method": "r²SCAN+rVV10", "program": "dft", "energy_above_hull_meV_per_atom": 18, "magnetic_order": "none"}, "run_times": {"this_property": ["r²SCAN+rVV10 single point with band energies (7 atoms, 72 k-points, bands at 109 k-points): 19 s on 4 vCPUs (Intel Xeon).", "r²SCAN+rVV10 single point with band energies, 4 runs (7 atoms, 72 k-points): from 8 s (bands at 295 k-points) to 15 s (bands at 320 k-points) on 16 vCPUs (Intel Xeon), summing to 42 s.", "BoltzTraP2, band interpolation and Boltzmann transport (7 atoms, 6 bands, 627 irreducible k-points): 10 s on 4 vCPUs (Intel Xeon).", "Together these used 13 vCPU-minutes."]}}